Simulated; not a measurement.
{"formula": "Ba2NiWO6", "space_group": "Fm-3m", "property": "sound speeds, the Debye temperature, and rough estimates of the thermal conductivity", "method": {"name": "Christoffel's equation for sound, starting from the crystal as relaxed in PBE+U (U = 6.2 eV on Ni and 6.2 eV on W)", "program": "dft", "run_in": "PBE+U", "by_quantity": ["Debye temperature, longitudinal speed of sound, transverse speed of sound: PBE+U, from the elastic constants"], "in_general": "The elastic constants, from strained cells in the ground state's own method, give the speeds and the Debye temperature. Cahill's model gives the conductivity of a glass, and Slack's formula a rough one for the crystal, with no scattering calculated and the anharmonicity guessed from Poisson's ratio. In our test on 51 measured crystals, with r²SCAN's elastic constants, Slack's was typically off by a factor of 2.6, either way. The ground state's own program gives the stresses. Our own scripts fit the elastic constants to them, and apply the published formulas."}, "values": {"longitudinal_sound_speed_of_a_polycrystal_in_km/s": 5.37, "shear_sound_speed_of_a_polycrystal_in_km/s": 2.97, "Debye_mean_of_the_sound_speeds_in_km/s": 3.3, "highest_sound_speed_in_any_direction_in_km/s": 5.62, "lowest_sound_speed_in_any_direction_in_km/s": 2.55, "acoustic_impedance_of_a_polycrystal_in_MRayl": 40.1, "Debye_temperature_from_the_elastic_constants_in_K": 411, "least_lattice_thermal_conductivity_at_300_K_by_Cahill's_model_in_W/(m_K)": 0.98, "lattice_thermal_conductivity_at_300_K_by_Slack's_formula_in_W/(m_K)": 8.5}, "structure": {"cell": {"a": 8.169}, "sites": [["Ba", "8c", 0.25, 0.25, 0.25], ["Ni", "4a", 0, 0, 0], ["W", "4b", 0.5, 0.5, 0.5], ["O", "24e", 0.2623, 0, 0]], "relaxed_in": "PBE+U (U = 6.2 eV on Ni and 6.2 eV on W)", "starting_structure": "a measured one from the Crystallography Open Database"}, "notes_on_the_results": {"notes": ["Sound, from the elastic constants by the DFT code's PBE+U: in a polycrystal 5.37 km/s lengthwise and 2.97 in shear, from a bulk modulus of 127 GPa, a shear modulus of 66.1 GPa and a density of 7.47 g/cm³. Its acoustic impedance is 40.1 MRayl.", "The three waves' speeds in km/s are 5.07, 3.30 and 3.30 along a. Over all directions they range from 2.55 to 5.62.", "Debye temperature: 411 K, from a mean speed of 3.30 km/s, which is over the single crystal's directions and weights the slowest waves most.", "Cahill's model gives 0.98 W/(m K) at 300 K for the conductivity that its lattice would have as a glass, which is roughly the least that it could have.", "Slack's formula gives 8.5 W/(m K) at 300 K, for 10 atoms in the primitive cell and a Grüneisen parameter of 1.65, which is only guessed from Poisson's ratio, 0.28. No scattering of phonons was calculated."]}, "run_times": {"this_calculation": ["PBE+U relaxation in a fixed cell for the elastic constants, 5 runs (20 atoms, 64 k-points, spin-polarised): from 12 s (2 steps) to 15 s (4 steps) on 16 vCPUs (AMD EPYC), summing to 70 s."]}}